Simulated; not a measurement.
{"material": "amorphous Hf₅₁Sc₄₉ oxide", "nominal_atomic_percent": {"Hf": 18.51, "O": 63.7, "Sc": 17.79}, "how_its_cells_were_made": "The learned potential PET-MAD-S 1.6 cooled 6 melts of about 101 atoms (starting temperature 3900 to 4400 K) at 86 to 97 K/ps, with its pressure corrected to DFT's, to 45% of their starting temperature, and then to 300 K in a few ps. VASP, in r²SCAN+rVV10 without spin, then relaxed each glass's atoms and volume at 0 K. Springs kept the hot anions from pairing. So fast a quench leaves more disorder than a real glass has, and the composition may really crystallise or unmix.", "cell": "Number 3 of 6. One cell's values scatter about the glass's.", "atoms_in_the_cell": {"Hf": 19, "O": 65, "Sc": 18}, "structure": {"method": "A learned potential's quench, last relaxed in r²SCAN+rVV10 by our DFT code.", "cubic_cell_side_angstrom": 10.824, "positions_angstrom": {"Hf": [[5.12, 9.21, 0.46], [7.84, 10.8, 10.04], [2.69, 3.28, 9.16], [2.64, 2.06, 3.51], [7.31, 8.65, 4.57], [0.66, 5.82, 8.11], [2.35, 8.81, 9.04], [5.53, 3.88, 3.2], [8.37, 3.66, 5.8], [5.87, 0.83, 5.58], [1.02, 3.05, 6.31], [4.11, 8.68, 6.02], [0.43, 3.54, 0.47], [4.12, 6.92, 3.22], [9.95, 10.01, 2.32], [1.73, 0.05, 6.56], [6.37, 6.33, 0.38], [7.98, 3.55, 0.52], [2.12, 9.52, 1.54]], "O": [[1.48, 1.21, 4.91], [4.52, 5.23, 4.5], [7.19, 1.93, 10.28], [3.84, 4.79, 9.85], [9.43, 4.05, 9.99], [2.3, 2.65, 0.29], [4.51, 2.27, 4.67], [2.61, 6.0, 2.12], [3.81, 10.76, 6.02], [0.43, 10.47, 0.75], [9.46, 0.76, 3.38], [0.3, 7.1, 6.67], [6.72, 8.17, 0.95], [9.61, 2.44, 1.13], [5.09, 4.46, 7.48], [2.76, 2.23, 7.14], [1.83, 8.07, 0.1], [5.97, 10.11, 9.51], [9.46, 0.8, 9.31], [0.42, 9.35, 8.76], [8.12, 8.29, 6.35], [4.14, 2.86, 2.22], [6.54, 3.84, 5.02], [10.69, 9.81, 5.86], [5.32, 8.14, 4.35], [0.05, 6.52, 3.97], [2.32, 0.13, 8.52], [0.08, 1.33, 7.13], [4.24, 8.97, 8.16], [10.38, 4.18, 7.26], [10.16, 2.71, 5.13], [6.06, 9.74, 6.28], [7.89, 3.29, 7.86], [7.97, 5.48, 1.3], [7.36, 6.66, 4.12], [5.71, 1.47, 7.45], [3.9, 8.6, 2.02], [8.87, 4.37, 3.88], [5.35, 5.58, 2.03], [0.86, 9.19, 3.06], [2.84, 7.53, 4.64], [1.24, 4.96, 10.05], [4.32, 2.02, 9.57], [7.95, 5.48, 6.61], [2.15, 3.85, 4.76], [4.52, 7.24, 10.53], [6.66, 6.82, 9.07], [5.22, 7.13, 6.82], [8.89, 8.6, 3.24], [6.72, 10.63, 3.93], [6.7, 4.52, 10.06], [8.32, 9.29, 8.79], [2.14, 4.51, 7.4], [1.07, 2.99, 2.59], [0.71, 2.47, 9.36], [2.78, 0.52, 2.26], [3.34, 10.19, 10.65], [5.56, 0.23, 1.24], [10.6, 4.94, 1.84], [9.73, 6.65, 8.76], [7.87, 1.52, 5.74], [8.38, 10.48, 1.08], [7.04, 2.8, 2.29], [2.48, 6.84, 8.65], [2.17, 8.91, 6.66]], "Sc": [[9.06, 6.17, 3.02], [6.06, 3.0, 8.76], [6.63, 8.61, 7.95], [0.87, 8.07, 5.0], [4.39, 0.27, 8.39], [9.91, 2.87, 3.09], [2.68, 6.21, 0.07], [8.19, 5.4, 8.6], [6.28, 5.86, 5.63], [9.67, 2.62, 8.55], [3.9, 3.78, 6.04], [7.15, 0.75, 2.28], [3.89, 1.45, 0.73], [4.59, 6.21, 8.57], [9.79, 8.43, 7.59], [0.51, 0.36, 9.65], [9.72, 0.73, 5.47], [1.22, 5.15, 3.24]]}}, "density": {"method": "The volume that VASP's r²SCAN+rVV10 gave after the learned potential's quench.", "known_error": "It was 4% from the measured density (root mean square) in 45 oxide glasses and dense films.", "g_per_cm3": 6.86}, "thermal_conductivity": {"method": "Calculated by the harmonic theory of Allen and Feldman, in r²SCAN+rVV10 without spin, by our plane-wave PAW DFT code. That relaxed the cell's atoms again at its volume, to 0.003 eV/Å, and found its force constants by perturbation theory, at 500 eV and Γ. They were interpolated to 4×4×4 wavevectors, with the long-ranged forces of the Born charges. A mode's diffusivity sums its couplings to the others by the heat flux, and we gave that sum's delta function a Gaussian's standard deviation of 1.1 meV, which is four spacings of the lower half of the modes. The modes have Bose–Einstein statistics, and the structure is frozen at every temperature. Anharmonicity, the long free paths of sound waves, any electrons' heat and a film's interfaces are left out.", "known_error": "It usually reads low, and it failed its check on films. For about 55 bulk oxide glasses at room temperature, it gave a median 0.8 of the measured value, and 0.65 to 1.1 for eight in ten. About a quarter of those were measured as diffusivities, which we multiplied by our own heat capacities. For 19 oxide and nitride films the median was 0.8 too, but that range was 0.5 to 1.6, and it predicted the changes between one laboratory's films no better than assuming none. In–Zn and In–Ga–Zn oxides read 0.45 to 0.75, and no oxide of Hf or Zr could be checked. Other temperatures are nearly unchecked, and the cold values can be much lower still, as Si₃N₄'s was at 100 K.", "at_300_k_w_per_m_k": 0.904, "along_x_y_and_z_at_300_k_w_per_m_k": [0.949, 0.886, 0.877], "by_temperature_w_per_m_k": {"100 K": 0.416, "150 K": 0.601, "200 K": 0.739, "250 K": 0.836, "300 K": 0.904, "400 K": 0.988, "500 K": 1.03, "600 K": 1.06}}, "dielectric_response": {"method": "Perturbation theory in r²SCAN+rVV10 by our DFT code, on a shifted 2×2×2 mesh, with the ions' part from the harmonic modes at Γ. One soft mode can dominate that part in a cell.", "known_error": "These weren't themselves checked against measurements. In 356 oxide cells both constants were a median 2% above those of a method in VASP, whose static constant erred by about 25% against measured oxides. That one was 1.6 to 1.8 times too high for five of nine films with much La or Zr, and only 0.4 to 0.6 of the four highest measured constants, those of Nb₂O₅, SrTa₂O₆, LaLuO₃ and a bismuth borate.", "electronic_dielectric_constant": 4.29, "static_dielectric_constant": 19.7, "mean_born_charges_e": {"Hf": 4.92, "O": -2.49, "Sc": 3.82}}, "run_times": ["r²SCAN+rVV10 relaxation, perturbation theory with a field and Allen–Feldman sums in our DFT code (102 atoms): 768 s on 16 vCPUs (AMD EPYC)."]}